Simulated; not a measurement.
{"formula": "Mg3N2", "space_group": "P6_3/mmc", "property": "large polarons", "method": {"name": "r²SCAN, by Fröhlich's model and Feynman's solution of it, from the band masses, the Born charges and the vibrations at Γ", "program": "dft", "known_error": "In our tests on six simple semiconductors and halides, the electrons' coupling lay within 20% of the value that follows from measurements in five (listed by Devreese, arXiv:cond-mat/0004497) and was half of it in CuCl (whose measured phonon we took from memory), and holes, edges of d or f bands and compounds of Pb, Bi or Po weren't tested."}, "notes": ["Masses are in electron masses, at the polar phonons' energy from each band edge, and α is the Fröhlich coupling. The model leaves out short-range forces, which can trap a carrier whatever its α.", "The remaining notes are on the crystal's structure and ground state.", "The gap in r²SCAN is typically 20 to 30% too narrow, by our tests."], "caution": "The crystal's structure or ground state is in some doubt; see the notes after the results.", "structure": {"cell": {"a": 3.458, "c": 12.08}, "sites": [["Mg", "2b", 0, 0, 0.25], ["Mg", "4f", "1/3", "2/3", 0.0793], ["N", "2a", 0, 0, 0], ["N", "2c", "1/3", "2/3", 0.25]], "relaxed_in": "r²SCAN", "starting_structure": "a guess, made by putting other elements into another crystal's structure, and relaxing or resizing it with learned potentials"}, "values": {"electron_frohlich_coupling": 0.799, "electron_polaron_binding_meV": 54, "electron_polaron_mass_m_e": 0.24, "hole_frohlich_coupling": null, "hole_polaron_binding_meV": null, "hole_polaron_mass_m_e": null, "mean_longitudinal_polar_phonon_meV": 66}, "ground_state": {"method": "r²SCAN", "program": "dft", "energy_above_hull_meV_per_atom": 67, "magnetic_order": "none"}, "notes_on_the_results": {"notes": ["ε∞ is 4.94 and ε₀ is 13.0, and 1/ε∞ − 1/ε₀, as a mean over directions, is 0.122. The longitudinal polar modes that screen most lie between 32 and 90 meV.", "Electrons, at Γ: the conductivity mass is 0.21, and α uses ⟨√m⟩² = 0.20. Summed over the polar modes, α is 0.80, and with a mean phonon of 66 meV the length √(ħ/2mω) is 16.8 Å. The polaron is bound by 53.6 meV, and its mass is 0.24.", "Holes, at Γ: by our interpolation, one of their bands is flat, or curves the other way, in some direction, so no mass is given, and the model isn't applied.", "Each band within 0.12 eV of an edge is calculated out to 0.4 Å⁻¹ from it, and interpolated smoothly between the calculated directions. The conductivity mass is from the carriers' mean squared speed in those bands, by Boltzmann's weights. Their kT is set to two fifths of the phonons' energy, so that a parabolic band's current would be carried at that energy.", "For the coupling and the range of masses, a band is taken as a parabola in each direction, which understates α and the polaron's mass where it flattens further out. Where it doesn't reach the phonons' energy, the parabola is fitted where it comes nearest to that, and is rough. In the coupling, a split-off band counts by its Boltzmann factor at 300 K, or is left out if it's over 0.04 eV away and flat in some direction. A polaron's mass is the conductivity mass times the factor that Feynman's whole solution gives for the ellipsoid that best fits its band.", "The remaining notes are on the crystal's structure and ground state.", "The crystal lies 67 meV per atom above another structure of this formula, one from the Materials Project in space group Ia-3."]}, "run_times": {"this_property": ["r²SCAN DFPT Γ-point phonons, permittivity and Born charges with their ground state (10 atoms, 192 k-points, further k-points of its own for the field's response): 25 s on 16 vCPUs (Intel Xeon).", "r²SCAN single point with band energies (10 atoms, 98 k-points, bands at 42 k-points): 4 s on 4 vCPUs (AMD EPYC).", "r²SCAN single point with band energies (10 atoms, 98 k-points, bands at 169 k-points): 11 s on 4 vCPUs (Intel Xeon).", "Together these used 7.7 vCPU-minutes."]}}